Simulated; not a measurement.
{"formula": "Ti2S3", "space_group": "C2/m", "property": "band gap", "method": {"name": "HSE06, without phonons or spin–orbit coupling", "program": "dft", "known_error": "We have no test on such magnets, and in our tests on 44 magnetic insulators of 3d metals HSE06 missed the measured gap by 0.7 eV on average."}, "notes": ["Whether the gap is direct is judged in the zone of the magnetic cell, which is twice as large as the crystal's primitive cell and folds its bands.", "HSE06 can hold up moments and open a false gap in a compound that is really a metal, as many with one d electron or a mixed valence are.", "The remaining notes are on the crystal's structure and ground state.", "The crystal lies 22 meV per atom above another structure of this formula, one built by analogy with a form of Hf₂Se₃, in space group Cc."], "caution": "Some of these results are doubtful; see the notes after them.", "values": {"band_gap_eV": 0.33, "gap_type": "indirect", "least_direct_gap_eV": 0.52, "sizes_of_the_largest_moments_within_atomic_spheres_μB": {"Ti": 0.75}}, "structure": {"cell": {"a": 5.955, "b": 10.313, "c": 6.026, "beta": 109.14}, "sites": [["Ti", "2a", 0, 0, 0], ["Ti", "2d", 0, 0.5, 0.5], ["Ti", "4g", 0, 0.3257, 0], ["S", "4i", 0.2526, 0, 0.7553], ["S", "8j", 0.2498, 0.333, 0.7437]], "relaxed_in": "r²SCAN", "starting_structure": "a calculated one from the Materials Project"}, "ground_state": {"method": "r²SCAN", "program": "dft", "energy_above_hull_meV_per_atom": 22, "band_gap_eV": 0.0, "magnetic_order": "antiferromagnetic", "kind_of_order_is_decided_in_this_method": false}, "notes_on_the_results": {"notes": ["HSE06's state is the lower of two that were found with the d or f orbitals filled differently, by 10 meV per atom.", "HSE06's run for the gap ends with other moments than the ground state's: the net moment per formula unit goes from 0.00 to 0.50 μB and the moment on one Ti goes from 0.00 to 0.75 μB.", "The remaining notes are on the crystal's structure and ground state.", "The magnetic order is undecided, since the lowest states are too close to rank with confidence. Only some starts reach its moments, and DFT often gives such a metal moments that the real one lacks, so this one's may not be real."]}, "run_times": {"this_property": ["HSE06 single point with band energies (20 atoms, 50 k-points, bands at 9 k-points, spin-polarised): 76 min on 16 vCPUs (AMD EPYC).", "HSE06 single point with band energies, 2 runs (20 atoms, 50 k-points, spin-polarised): 15 min (bands at 8 k-points) and 15 min (bands at 9 k-points) on 32 vCPUs (AMD EPYC).", "PBEsol+U single point, 2 runs (20 atoms, 12 k-points, spin-polarised): 13 to 14 s each on 4 vCPUs (AMD EPYC).", "PBEsol+U search for the lowest filling of the orbitals (20 atoms, 12 k-points, spin-polarised, light settings): 8.1 min on 4 vCPUs (AMD EPYC).", "Together these used 37 vCPU-hours."]}}